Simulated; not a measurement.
{"formula": "Ce3N2Te2", "space_group": "C2/m", "property": "plasma frequency and Fermi velocity", "method": {"name": "r²SCAN", "program": "The DFT code and BoltzTraP2 26.3.1", "known_error": "In our tests on 28 metals, its plasma frequencies missed the measured ones by 13% in the median and were mostly too high, most of all in the magnets Fe and FeSn, at 1.7 and 2.6 times the measured."}, "notes": ["BoltzTraP2 interpolated the bands from 947 irreducible k-points. The sums over the Fermi surface are at 300 K, without spin–orbit coupling. The plasma frequency is Drude's, unscreened. All electrons are taken to have one mean free path λ, which isn't calculated. Correlations that make electrons heavier are left out.", "These are the figures of the magnetic order that is given, and can change much with that order.", "Where Ce's 4f states lie at the Fermi level, their correlation can make the real velocity and plasma frequency far lower.", "The remaining notes are on the crystal's structure and ground state.", "r²SCAN leaves the 4f electron of trivalent Ce at the Fermi level, which can make an insulator a metal. A partly filled 4f shell has several states in r²SCAN, and a calculation can end in one that is up to 0.1 eV per atom above the lowest.", "r²SCAN can give a metal moments that are too large, or that the real one lacks, and can choose the wrong order."], "caution": "Some of these results are doubtful; see the notes after them.", "structure": {"cell": {"a": 12.772, "b": 4.111, "c": 7.899, "beta": 123.09}, "sites": [["Ce", "2a", 0, 0, 0], ["Ce", "4i", 0.1948, 0, 0.7764], ["N", "4i", 0.1959, 0, 0.0711], ["Te", "4i", 0.4268, 0, 0.6513]], "relaxed_in": "r²SCAN", "starting_structure": "a calculated one from the Alexandria database"}, "values": {"plasma_frequency_eV": 0.45, "rms_fermi_velocity_1e5_m_per_s": 0.31, "resistivity_times_mean_free_path_1e-16_ohm_m2": 100, "lowest_plasma_frequency_eV": 0.31, "highest_plasma_frequency_eV": 0.56, "resistivity_times_mean_free_path_along_best_axis_1e-16_ohm_m2": 71.4, "resistivity_times_mean_free_path_along_worst_axis_1e-16_ohm_m2": 156, "spin_polarisation_of_current_percent": 100}, "ground_state": {"method": "r²SCAN", "program": "dft", "energy_above_hull_meV_per_atom": 20, "magnetic_order": "ferromagnetic", "kind_of_order_is_decided_in_this_method": false}, "notes_on_the_results": {"notes": ["Those differ slightly, which adds to the error of any difference between the runs, and can by itself fail a check.", "The plasma frequency is 0.56 eV along b, 0.45 at 8° from c and 0.31 at 8° from the normal to the bc plane, with a root mean square of 0.45.", "The resistivity times λ is 71.4 × 10⁻¹⁶ Ω m² along b, 106 at 13° from the normal to the ab plane and 156 at 13° from a, with a harmonic mean of 100.", "The mean plasma frequency is 0.45 eV for the majority spin and 0.00 eV for the minority spin, which add in squares. In these sums the two spins have 2.04 and 0.00 states per eV and atom. With one relaxation time, the current's spin polarisation is 100%, in favour of the majority spin.", "The remaining notes are on the crystal's structure and ground state.", "The crystal lies 20 meV per atom above another structure of this formula, one built by analogy with a form of Gd₃ONTe₂, in space group Pnma.", "The magnetic order is undecided, since the lowest states are too close to rank with confidence."]}, "run_times": {"this_property": ["r²SCAN single point with band energies, 6 runs (7 atoms, 576 k-points, spin-polarised): from 17 s (bands at 357 k-points) to 34 s (bands at 947 k-points) on 16 vCPUs (AMD EPYC), summing to 2.4 min.", "r²SCAN single point with band energies, 5 runs (7 atoms, 576 k-points, spin-polarised): from 3.1 min (bands at 128 k-points) to 4.1 min (bands at 320 k-points) on 16 vCPUs (AMD EPYC), summing to 19 min.", "BoltzTraP2, band interpolation and Boltzmann transport, 3 runs (7 atoms, 5 bands): from 3 s (128 irreducible k-points) to 7 s (947 irreducible k-points) on 4 vCPUs (AMD EPYC), summing to 13 s.", "Together these used 5.7 vCPU-hours."]}}